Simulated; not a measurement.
{"series": "HfO2 with 2 Al on cation sites, 1 anion vacancy and n uncompensated anion vacancies, in a cell of 32 formula units, stress-free", "what_changes": "the number n", "about": "These values are gathered from the members' own records, and the series may have further members that aren't given here. A pair of members is compared in the methods that have both. The methods disagree on it if two put it in opposite orders, each by more than any stated margin, and it's otherwise too close to tell if one is within that margin. Signs are counted likewise. A percentage is null where the mean size is within the margin. Agreement between methods doesn't show that they're right.", "quantities": [{"quantity": "the monoclinic (P2₁/c) phase's energy over the polar phase's, in meV per formula unit", "methods_and_checks": ["DFT, from structures that the learned potential PET-MAD proposed. Each semilocal functional has its own relaxations, and any other method is a single point on those of r²SCAN+rVV10. The nearest checks against measurements follow, for r²SCAN+rVV10. The tetragonal phase's energy over the monoclinic's at 0 K, against the heats of that change in hot HfO2 and ZrO2: 28% too high on 2 values (mark 30%); the change is 98% off. This missed our marks. Whether the dopants with which one lab found a high remanent polarisation (Y, La, Sr, Ba, Nd, Sm and Er) favour polar over monoclinic HfO2, at 6.25%, more than those with a low one (Al, Ga, In, Mg, Co and Ni): 42 of 42 pairs go the right way. This met our marks. The order within either group wasn't tested. Which way HfO2's phases move with more Y, Sr, Ba, Mg or Ce, against experiment: 5 of 6 go the right way. This met our marks. The wrong one is Mg's."], "members": [{"member": "n = 0 (Hf30Al2O63)", "r²SCAN+rVV10": -42.1, "r²SCAN": -59.0, "PBEsol": -57.5, "LDA": -46.0, "HSE06": -68.0}, {"member": "n = 1 (Hf30Al2O62)", "r²SCAN+rVV10": -21.5, "r²SCAN": -39.8, "PBEsol": -39.1, "LDA": -25.5, "HSE06": -50.0}, {"member": "n = 2 (Hf30Al2O61)", "r²SCAN+rVV10": -12.4, "r²SCAN": -30.5, "PBEsol": -30.2, "LDA": -16.8, "HSE06": -40.8}], "agreement": {"margin": 2.0, "all methods": {"on_each_member's_sign": {"agree": 3, "disagree": 0}, "on_each_pair's_order": {"agree": 3, "disagree": 0}}, "r²SCAN against r²SCAN+rVV10": {"on_each_member's_sign": {"agree": 3, "disagree": 0}, "on_each_pair's_order": {"agree": 3, "disagree": 0}, "mean_difference": -17.8, "mean_absolute_difference_as_percent_of_the_mean_size": 70.1, "mean_absolute_difference_in_changes_between_members_as_percent_of_their_mean_size": 4.7}, "PBEsol against r²SCAN+rVV10": {"on_each_member's_sign": {"agree": 3, "disagree": 0}, "on_each_pair's_order": {"agree": 3, "disagree": 0}, "mean_difference": -16.9, "mean_absolute_difference_as_percent_of_the_mean_size": 66.8, "mean_absolute_difference_in_changes_between_members_as_percent_of_their_mean_size": 8.1}, "LDA against r²SCAN+rVV10": {"on_each_member's_sign": {"agree": 3, "disagree": 0}, "on_each_pair's_order": {"agree": 3, "disagree": 0}, "mean_difference": -4.1, "mean_absolute_difference_as_percent_of_the_mean_size": 16.2, "mean_absolute_difference_in_changes_between_members_as_percent_of_their_mean_size": 1.7}, "HSE06 against r²SCAN+rVV10": {"on_each_member's_sign": {"agree": 3, "disagree": 0}, "on_each_pair's_order": {"agree": 3, "disagree": 0}, "mean_difference": -27.6, "mean_absolute_difference_as_percent_of_the_mean_size": 108.9, "mean_absolute_difference_in_changes_between_members_as_percent_of_their_mean_size": 8.8}}}, {"quantity": "the tetragonal (P4₂/nmc) phase's energy over the polar phase's, in meV per formula unit", "methods_and_checks": ["DFT, from structures that the learned potential PET-MAD proposed. Each semilocal functional has its own relaxations, and any other method is a single point on those of r²SCAN+rVV10. The nearest checks against measurements follow, for r²SCAN+rVV10. The tetragonal phase's energy over the monoclinic's at 0 K, against the heats of that change in hot HfO2 and ZrO2: 28% too high on 2 values (mark 30%); the change is 98% off. This missed our marks. Whether the dopants with which one lab found a high remanent polarisation (Y, La, Sr, Ba, Nd, Sm and Er) favour polar over monoclinic HfO2, at 6.25%, more than those with a low one (Al, Ga, In, Mg, Co and Ni): 42 of 42 pairs go the right way. This met our marks. The order within either group wasn't tested. Which way HfO2's phases move with more Y, Sr, Ba, Mg or Ce, against experiment: 5 of 6 go the right way. This met our marks. The wrong one is Mg's."], "members": [{"member": "n = 0 (Hf30Al2O63)", "note": "Its own record lists a doubt. The cell that is listed as tetragonal is so only on average. It has distorted with the cell's own period, and only 46% of the Hf and Zr that could have eight bonds keep them. An undistorted tetragonal phase would lie higher.", "r²SCAN+rVV10": 19.6, "r²SCAN": 18.9, "PBEsol": 20.1, "LDA": 17.4, "HSE06": 15.7}, {"member": "n = 1 (Hf30Al2O62)", "note": "Its own record lists a doubt. The cell that is listed as tetragonal is so only on average. It has distorted with the cell's own period, and only 44% of the Hf and Zr that could have eight bonds keep them. An undistorted tetragonal phase would lie higher.", "r²SCAN+rVV10": 31.2, "r²SCAN": 29.7, "PBEsol": 29.7, "LDA": 28.0, "HSE06": 25.1}, {"member": "n = 2 (Hf30Al2O61)", "note": "Its own record lists a doubt. The cell that is listed as tetragonal is so only on average. It has distorted with the cell's own period, and only 43% of the Hf and Zr that could have eight bonds keep them. An undistorted tetragonal phase would lie higher.", "r²SCAN+rVV10": 31.6, "r²SCAN": 30.3, "PBEsol": 30.0, "LDA": 27.7, "HSE06": 25.8}], "agreement": {"margin": 2.0, "all methods": {"on_each_member's_sign": {"agree": 3, "disagree": 0}, "on_each_pair's_order": {"agree": 2, "disagree": 0, "too_close_to_tell": 1}}, "r²SCAN against r²SCAN+rVV10": {"on_each_member's_sign": {"agree": 3, "disagree": 0}, "on_each_pair's_order": {"agree": 2, "disagree": 0, "too_close_to_tell": 1}, "mean_difference": -1.17, "mean_absolute_difference_as_percent_of_the_mean_size": 4.2, "mean_absolute_difference_in_changes_between_members_as_percent_of_their_mean_size": 6.7}, "PBEsol against r²SCAN+rVV10": {"on_each_member's_sign": {"agree": 3, "disagree": 0}, "on_each_pair's_order": {"agree": 2, "disagree": 0, "too_close_to_tell": 1}, "mean_difference": -0.867, "mean_absolute_difference_as_percent_of_the_mean_size": 4.4, "mean_absolute_difference_in_changes_between_members_as_percent_of_their_mean_size": 17.5}, "LDA against r²SCAN+rVV10": {"on_each_member's_sign": {"agree": 3, "disagree": 0}, "on_each_pair's_order": {"agree": 2, "disagree": 0, "too_close_to_tell": 1}, "mean_difference": -3.1, "mean_absolute_difference_as_percent_of_the_mean_size": 11.3, "mean_absolute_difference_in_changes_between_members_as_percent_of_their_mean_size": 14.2}, "HSE06 against r²SCAN+rVV10": {"on_each_member's_sign": {"agree": 3, "disagree": 0}, "on_each_pair's_order": {"agree": 2, "disagree": 0, "too_close_to_tell": 1}, "mean_difference": -5.27, "mean_absolute_difference_as_percent_of_the_mean_size": 19.2, "mean_absolute_difference_in_changes_between_members_as_percent_of_their_mean_size": 18.3}}}, {"quantity": "the polar phase's gap, in eV", "methods_and_checks": ["DFT, from structures that the learned potential PET-MAD proposed. Each semilocal functional has its own relaxations, and any other method is a single point on those of r²SCAN+rVV10. The gap counts a defect's level. The nearest checks against measurements follow. The HSE06 gap, against a film of Hf0.5Zr0.5O2: 6% too high on 1 value (mark 10%). This met our marks."], "members": [{"member": "n = 0 (Hf30Al2O63)", "r²SCAN+rVV10": 4.26, "r²SCAN": 4.3, "PBEsol": 3.78, "LDA": 3.76, "HSE06": 5.4}, {"member": "n = 1 (Hf30Al2O62)", "r²SCAN+rVV10": 1.83, "r²SCAN": 1.86, "PBEsol": 1.48, "LDA": 1.41, "HSE06": 2.41}, {"member": "n = 2 (Hf30Al2O61)", "r²SCAN+rVV10": 1.2, "r²SCAN": 1.24, "PBEsol": 0.88, "LDA": 0.79, "HSE06": 1.78}], "agreement": {"margin": 0.03, "all methods": {"on_each_member's_sign": {"agree": 3, "disagree": 0}, "on_each_pair's_order": {"agree": 3, "disagree": 0}}, "r²SCAN against r²SCAN+rVV10": {"on_each_member's_sign": {"agree": 3, "disagree": 0}, "on_each_pair's_order": {"agree": 3, "disagree": 0}, "mean_difference": 0.0367, "mean_absolute_difference_as_percent_of_the_mean_size": 1.5, "mean_absolute_difference_in_changes_between_members_as_percent_of_their_mean_size": 0.3}, "PBEsol against r²SCAN+rVV10": {"on_each_member's_sign": {"agree": 3, "disagree": 0}, "on_each_pair's_order": {"agree": 3, "disagree": 0}, "mean_difference": -0.383, "mean_absolute_difference_as_percent_of_the_mean_size": 15.8, "mean_absolute_difference_in_changes_between_members_as_percent_of_their_mean_size": 5.2}, "LDA against r²SCAN+rVV10": {"on_each_member's_sign": {"agree": 3, "disagree": 0}, "on_each_pair's_order": {"agree": 3, "disagree": 0}, "mean_difference": -0.443, "mean_absolute_difference_as_percent_of_the_mean_size": 18.2, "mean_absolute_difference_in_changes_between_members_as_percent_of_their_mean_size": 2.9}, "HSE06 against r²SCAN+rVV10": {"on_each_member's_sign": {"agree": 3, "disagree": 0}, "on_each_pair's_order": {"agree": 3, "disagree": 0}, "mean_difference": 0.767, "mean_absolute_difference_as_percent_of_the_mean_size": 31.6, "mean_absolute_difference_in_changes_between_members_as_percent_of_their_mean_size": 18.3}}}, {"quantity": "the barrier to uniform reversal by the tetragonal structure, in meV per formula unit", "methods_and_checks": ["DFT, from structures that the learned potential PET-MAD proposed. Each semilocal functional has its own relaxations, and any other method is a single point on those of r²SCAN+rVV10. A barrier is its top over the starting state, so it leaves out the larger climb from any lower structure on the way. Barriers have no measured values. The nearest checks against measurements follow, for r²SCAN+rVV10. The steepest slope of a uniform reversal's energy against its polarisation, on the route where it's least, against the coercive fields along c of (111) HfO2 films with Ce, Y or Zr: 7.7 times as large on 5 values (mark 50%). This missed our marks. Films switch by nuclei and moving walls."], "members": [{"member": "n = 0 (Hf30Al2O63)", "r²SCAN+rVV10": 60.1, "r²SCAN": 55.8, "PBEsol": 56.1, "LDA": 60.0, "HSE06": 54.4}, {"member": "n = 1 (Hf30Al2O62)", "r²SCAN+rVV10": 81.3, "r²SCAN": 77.5, "PBEsol": 75.4, "LDA": 80.7, "HSE06": 74.2}, {"member": "n = 2 (Hf30Al2O61)", "note": "Its own record lists a doubt. In images of the route by the tetragonal structure, the DFT code warned of no_initial_moments.", "r²SCAN+rVV10": 93.1, "r²SCAN": 88.9, "PBEsol": 87.2, "LDA": 93.5, "HSE06": 86.1}], "agreement": {"margin": 2.0, "all methods": {"on_each_member's_sign": {"agree": 3, "disagree": 0}, "on_each_pair's_order": {"agree": 3, "disagree": 0}}, "r²SCAN against r²SCAN+rVV10": {"on_each_member's_sign": {"agree": 3, "disagree": 0}, "on_each_pair's_order": {"agree": 3, "disagree": 0}, "mean_difference": -4.1, "mean_absolute_difference_as_percent_of_the_mean_size": 5.2, "mean_absolute_difference_in_changes_between_members_as_percent_of_their_mean_size": 1.5}, "PBEsol against r²SCAN+rVV10": {"on_each_member's_sign": {"agree": 3, "disagree": 0}, "on_each_pair's_order": {"agree": 3, "disagree": 0}, "mean_difference": -5.27, "mean_absolute_difference_as_percent_of_the_mean_size": 6.7, "mean_absolute_difference_in_changes_between_members_as_percent_of_their_mean_size": 5.8}, "LDA against r²SCAN+rVV10": {"on_each_member's_sign": {"agree": 3, "disagree": 0}, "on_each_pair's_order": {"agree": 3, "disagree": 0}, "mean_difference": -0.1, "mean_absolute_difference_as_percent_of_the_mean_size": 0.5, "mean_absolute_difference_in_changes_between_members_as_percent_of_their_mean_size": 3.0}, "HSE06 against r²SCAN+rVV10": {"on_each_member's_sign": {"agree": 3, "disagree": 0}, "on_each_pair's_order": {"agree": 3, "disagree": 0}, "mean_difference": -6.6, "mean_absolute_difference_as_percent_of_the_mean_size": 8.4, "mean_absolute_difference_in_changes_between_members_as_percent_of_their_mean_size": 4.2}}}, {"quantity": "the barrier to uniform reversal across the cation planes, in meV per formula unit", "methods_and_checks": ["DFT, from structures that the learned potential PET-MAD proposed. Each semilocal functional has its own relaxations, and any other method is a single point on those of r²SCAN+rVV10. A barrier is its top over the starting state, so it leaves out the larger climb from any lower structure on the way. Barriers have no measured values. The nearest checks against measurements follow, for r²SCAN+rVV10. The steepest slope of a uniform reversal's energy against its polarisation, on the route where it's least, against the coercive fields along c of (111) HfO2 films with Ce, Y or Zr: 7.7 times as large on 5 values (mark 50%). This missed our marks. Films switch by nuclei and moving walls."], "members": [{"member": "n = 0 (Hf30Al2O63)", "r²SCAN+rVV10": 154.6, "r²SCAN": 168.6, "PBEsol": 153.2, "LDA": 147.7, "HSE06": 183.7}, {"member": "n = 1 (Hf30Al2O62)", "r²SCAN+rVV10": 159.3, "r²SCAN": 171.8, "PBEsol": 157.1, "LDA": 151.9, "HSE06": 185.5}, {"member": "n = 2 (Hf30Al2O61)", "r²SCAN+rVV10": 167.2, "r²SCAN": 180.3, "PBEsol": 161.0, "LDA": 156.0, "HSE06": 193.3}], "agreement": {"margin": 2.0, "all methods": {"on_each_member's_sign": {"agree": 3, "disagree": 0}, "on_each_pair's_order": {"agree": 2, "disagree": 0, "too_close_to_tell": 1}}, "r²SCAN against r²SCAN+rVV10": {"on_each_member's_sign": {"agree": 3, "disagree": 0}, "on_each_pair's_order": {"agree": 3, "disagree": 0}, "mean_difference": 13.2, "mean_absolute_difference_as_percent_of_the_mean_size": 8.2, "mean_absolute_difference_in_changes_between_members_as_percent_of_their_mean_size": 11.9}, "PBEsol against r²SCAN+rVV10": {"on_each_member's_sign": {"agree": 3, "disagree": 0}, "on_each_pair's_order": {"agree": 3, "disagree": 0}, "mean_difference": -3.27, "mean_absolute_difference_as_percent_of_the_mean_size": 2.0, "mean_absolute_difference_in_changes_between_members_as_percent_of_their_mean_size": 38.1}, "LDA against r²SCAN+rVV10": {"on_each_member's_sign": {"agree": 3, "disagree": 0}, "on_each_pair's_order": {"agree": 3, "disagree": 0}, "mean_difference": -8.5, "mean_absolute_difference_as_percent_of_the_mean_size": 5.3, "mean_absolute_difference_in_changes_between_members_as_percent_of_their_mean_size": 34.1}, "HSE06 against r²SCAN+rVV10": {"on_each_member's_sign": {"agree": 3, "disagree": 0}, "on_each_pair's_order": {"agree": 2, "disagree": 0, "too_close_to_tell": 1}, "mean_difference": 27.1, "mean_absolute_difference_as_percent_of_the_mean_size": 16.9, "mean_absolute_difference_in_changes_between_members_as_percent_of_their_mean_size": 23.8}}}, {"quantity": "the polarisation that reverses by the tetragonal structure, in μC/cm²", "methods_and_checks": ["DFT, from structures that the learned potential PET-MAD proposed. Each semilocal functional has its own relaxations, and any other method is a single point on those of r²SCAN+rVV10. The nearest checks against measurements follow, for r²SCAN+rVV10. The polarisation by the tetragonal route, against spontaneous ones inferred from Y-doped HfO2 films: 12% off on 3 values (mark 20%). This met our marks. That polarisation, against √3 times the remanent one of (111) HfO2 films with Ce, Y or Zr: 2.1 times as large on 5 values (mark 20%); the changes are 46% off; 2 of 2 go the right way. This missed our marks. A remanent value counts only the part of a film that is polar and switches."], "members": [{"member": "n = 0 (Hf30Al2O63)", "r²SCAN+rVV10": 44.5, "r²SCAN": 41.9, "PBEsol": 45.4, "LDA": 48.3}, {"member": "n = 1 (Hf30Al2O62)", "r²SCAN+rVV10": 51.5, "r²SCAN": 49.8, "PBEsol": 52.1, "LDA": 54.7}, {"member": "n = 2 (Hf30Al2O61)", "note": "Its own record lists a doubt. In images of the route by the tetragonal structure, the DFT code warned of no_initial_moments.", "r²SCAN+rVV10": 51.7, "r²SCAN": 49.9, "LDA": 54.8}], "agreement": {"margin": 0.3, "all methods": {"on_each_member's_sign": {"agree": 3, "disagree": 0}, "on_each_pair's_order": {"agree": 2, "disagree": 0, "too_close_to_tell": 1}}, "r²SCAN against r²SCAN+rVV10": {"on_each_member's_sign": {"agree": 3, "disagree": 0}, "on_each_pair's_order": {"agree": 2, "disagree": 0, "too_close_to_tell": 1}, "mean_difference": -2.03, "mean_absolute_difference_as_percent_of_the_mean_size": 4.1, "mean_absolute_difference_in_changes_between_members_as_percent_of_their_mean_size": 12.5}, "LDA against r²SCAN+rVV10": {"on_each_member's_sign": {"agree": 3, "disagree": 0}, "on_each_pair's_order": {"agree": 2, "disagree": 0, "too_close_to_tell": 1}, "mean_difference": 3.37, "mean_absolute_difference_as_percent_of_the_mean_size": 6.8, "mean_absolute_difference_in_changes_between_members_as_percent_of_their_mean_size": 9.7}, "PBEsol against r²SCAN+rVV10": {"on_each_member's_sign": {"agree": 2, "disagree": 0}, "on_each_pair's_order": {"agree": 1, "disagree": 0}, "mean_difference": 0.75, "mean_absolute_difference_as_percent_of_the_mean_size": 1.6, "mean_absolute_difference_in_changes_between_members_as_percent_of_their_mean_size": 4.3}}}, {"quantity": "the polarisation that reverses across the cation planes, in μC/cm²", "methods_and_checks": ["DFT, from structures that the learned potential PET-MAD proposed. Each semilocal functional has its own relaxations, and any other method is a single point on those of r²SCAN+rVV10. The nearest checks against measurements follow, for r²SCAN+rVV10. The polarisation by the tetragonal route, against spontaneous ones inferred from Y-doped HfO2 films: 12% off on 3 values (mark 20%). This met our marks. That polarisation, against √3 times the remanent one of (111) HfO2 films with Ce, Y or Zr: 2.1 times as large on 5 values (mark 20%); the changes are 46% off; 2 of 2 go the right way. This missed our marks. A remanent value counts only the part of a film that is polar and switches."], "members": [{"member": "n = 0 (Hf30Al2O63)", "r²SCAN+rVV10": 72.4, "r²SCAN": 73.9, "PBEsol": 71.4, "LDA": 70.7}, {"member": "n = 1 (Hf30Al2O62)", "r²SCAN+rVV10": 71.1, "r²SCAN": 72.9, "PBEsol": 70.2, "LDA": 69.6}, {"member": "n = 2 (Hf30Al2O61)", "r²SCAN+rVV10": 70.9, "r²SCAN": 72.4, "PBEsol": 70.4, "LDA": 70.0}], "agreement": {"margin": 0.3, "all methods": {"on_each_member's_sign": {"agree": 3, "disagree": 0}, "on_each_pair's_order": {"agree": 2, "disagree": 1}}, "r²SCAN against r²SCAN+rVV10": {"on_each_member's_sign": {"agree": 3, "disagree": 0}, "on_each_pair's_order": {"agree": 2, "disagree": 0, "too_close_to_tell": 1}, "mean_difference": 1.6, "mean_absolute_difference_as_percent_of_the_mean_size": 2.2, "mean_absolute_difference_in_changes_between_members_as_percent_of_their_mean_size": 20.0}, "PBEsol against r²SCAN+rVV10": {"on_each_member's_sign": {"agree": 3, "disagree": 0}, "on_each_pair's_order": {"agree": 2, "disagree": 0, "too_close_to_tell": 1}, "mean_difference": -0.8, "mean_absolute_difference_as_percent_of_the_mean_size": 1.1, "mean_absolute_difference_in_changes_between_members_as_percent_of_their_mean_size": 33.3}, "LDA against r²SCAN+rVV10": {"on_each_member's_sign": {"agree": 3, "disagree": 0}, "on_each_pair's_order": {"agree": 2, "disagree": 0, "too_close_to_tell": 1}, "mean_difference": -1.37, "mean_absolute_difference_as_percent_of_the_mean_size": 1.9, "mean_absolute_difference_in_changes_between_members_as_percent_of_their_mean_size": 53.3}}}]}